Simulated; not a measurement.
{"formula": "C2H10As2N2O4", "space_group": "C2/c", "property": "spin–orbit splittings at the band edges", "method": {"name": "r²SCAN with spin–orbit coupling", "program": "dft", "known_error": "In our tests on 11 semiconductors with no atom heavier than tellurium, r²SCAN's split-off energies were typically 5% under the measured ones (in Carrier and Wei, arXiv:cond-mat/0403409), while its gaps are usually too narrow, and its spin splittings have had only one test against measurement (Sakano et al., arXiv:1205.3005)."}, "notes": ["The bands, and so the gap, were made self-consistent with spin–orbit coupling, with no atom moved.", "The crystal has an inversion, which with time reversal keeps every level twofold, so no band's spins are split.", "Coordinates of k are in the reciprocal axes of the conventional cell.", "The remaining notes are on the crystal's structure and ground state.", "The gap in r²SCAN+rVV10 is typically 20 to 30% too narrow, by our tests."], "structure": {"cell": {"a": 17.807, "b": 4.656, "c": 12.819, "beta": 133.5}, "sites": [["C", "8f", 0.0412, 0.0017, 0.2473], ["H", "8f", 0.034, 0.1871, 0.6904], ["H", "8f", 0.0343, 0.193, 0.1918], ["H", "8f", 0.1514, 0.1834, 0.451], ["H", "8f", 0.1517, 0.1881, 0.9489], ["H", "8f", 0.2048, 0.0024, 0.401], ["As", "8f", 0.1661, 0.4746, 0.1547], ["O", "8f", 0.1612, 0.4979, 0.5163], ["O", "8f", 0.2008, 0.0973, 0.1981], ["N", "8f", 0.1438, -0.0003, 0.3956]], "relaxed_in": "r²SCAN+rVV10", "starting_structure": "a measured one from the Crystallography Open Database"}, "values": {"r²SCAN_gap_without_the_coupling_eV": 3.95, "r²SCAN_gap_with_the_coupling_eV": 3.94, "valence_top_at": "zone-boundary point k = (1, 0, 0)", "conduction_bottom_at": "Γ", "valence_spin_splitting_meV": 0, "valence_spin_splitting_coefficient_α_eV_Å": 0, "conduction_spin_splitting_meV": 0, "conduction_spin_splitting_coefficient_α_eV_Å": 0}, "ground_state": {"method": "r²SCAN+rVV10", "program": "dft", "energy_above_hull_meV_per_atom": 93, "magnetic_order": "none"}, "notes_on_the_results": {"notes": ["Without the coupling, neither edge is a threefold level that lies clear of the other bands, so no split-off energy is given."]}, "run_times": {"this_property": ["r²SCAN single point (40 atoms, 24 k-points): 20 s on 4 vCPUs (AMD EPYC).", "r²SCAN single point (40 atoms, 120 k-points): 12 s on 16 vCPUs (AMD EPYC).", "r²SCAN single point with band energies, 3 runs (40 atoms, 24 k-points): from 8 s (bands at 22 k-points) to 10 s (bands at 64 k-points) on 16 vCPUs (AMD EPYC), summing to 27 s.", "r²SCAN+SOC single point with band energies (40 atoms, 24 k-points, with a search for the band edges over many further k-points): 18 s on 16 vCPUs (AMD EPYC).", "Together these used 17 vCPU-minutes."]}}